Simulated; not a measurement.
{"formula": "Tl2Sr3I8", "space_group": "C2/m", "property": "refractive index and optical absorption", "method": {"name": "r²SCAN+rVV10 by independent particles, moved to HSE06's gap, without excitons, local fields, phonons or spin–orbit coupling", "program": "dft", "known_error": "In our tests on 54 crystals with direct gaps over 1.2 eV, it missed the refractive index measured below the gap by 3% on average, while Abbe numbers were about a quarter too high, and absorption near the edge was often only half the measured."}, "notes": ["If p, d or f levels of Tl and I form a band edge, spin–orbit coupling mixes them, which can brighten a weak or forbidden transition, though not one that parity forbids, and can shrink the spread between polarisations.", "The onsets share the error of HSE06's gap. In our tests on ten halides of Tl or Pb, HSE06 without spin–orbit coupling missed the measured gap by 0.3 eV on average, either way.", "In our tests on five halides of Tl or Pb, HSE06's gap with the coupling was 0.4 to 1.0 eV narrower than the measured one.", "Coordinates of k are in the reciprocal axes of the conventional cell.", "The remaining notes are on the crystal's structure and ground state.", "Without spin–orbit coupling, the gap in r²SCAN+rVV10 of a halide of Tl or Pb is typically about 10% too narrow.", "With spin–orbit coupling a gap in r²SCAN+rVV10 is usually too narrow, so it needn't be nearer the real one than the gap without."], "caution": "Some of these results are doubtful; see the notes after them.", "values": {"refractive_index_at_long_wavelengths": 1.94, "electronic_permittivity": 3.75, "refractive_index_at_589_nm": 2.01, "refractive_index_at_589_nm_by_polarisation": {"nearly perpendicular to the ab plane": 1.99, "along b": 1.99, "at 6° from a": 2.04}, "birefringence_at_long_wavelengths": 0.041, "birefringence_at_589_nm": 0.05, "abbe_number": 18, "onset_of_direct_absorption_at_1_per_μm_eV": 4.54, "onset_above_band_gap_eV": 0.17, "onset_of_direct_absorption_at_10_per_μm_eV": 4.72, "direct_absorption_at_589_nm_per_μm": 0, "efficiency_of_an_ideal_solar_cell_0.5_μm_thick_by_direct_absorption_percent": 0.0}, "structure": {"cell": {"a": 17.141, "b": 9.405, "c": 8.138, "beta": 108.31}, "sites": [["Tl", "4i", 0.2606, 0, 0.8394], ["Sr", "2a", 0, 0, 0], ["Sr", "4h", 0, 0.2598, 0.5], ["I", "4i", 0.112, 0, 0.4103], ["I", "4i", 0.379, 0, 0.5659], ["I", "8j", 0.1146, 0.2414, 0.9053]], "relaxed_in": "r²SCAN+rVV10", "starting_structure": "a calculated one from the Alexandria database"}, "ground_state": {"method": "r²SCAN+rVV10", "program": "dft", "energy_above_hull_meV_per_atom": 56, "magnetic_order": "none"}, "notes_on_the_results": {"notes": ["Every transition is moved up by 0.40 eV, which makes the least direct gap 4.47 eV, as in HSE06. The band gap in HSE06 is 4.37 eV, and without phonons nothing is absorbed between the two.", "The transition across r²SCAN+rVV10's least direct gap, at the zone-boundary point k = (1, 0, 0), is weak: its Kane energy 2|p|²/m is 1.00 eV, as a mean over polarisations. The first transition at that point whose mean Kane energy is 1 eV or more lies 0.24 eV higher.", "Some polarisation reaches 1 per μm at 4.49 eV, and at 4.65 eV all of them do, a spread of 0.16 eV. The first polarisation lies at 39° from a and the last along b, 90° apart.", "Up to 11 eV, the mean ε₂, smoothed by 0.1 eV, has peaks of 7.0 at 6.0 eV and 4.5 at 7.8 eV.", "Spin–orbit coupling, which is left out, narrows the least direct gap by 0.58 eV, and may move the onsets by as much."]}, "run_times": {"this_property": ["HSE06 single point with band energies (13 atoms, 8 k-points, bands at 5 k-points): 64 s on 16 vCPUs (Intel Xeon).", "r²SCAN+rVV10 single point with independent-particle optics (13 atoms, 30 k-points, 212 bands, k·p interpolation between the k-points): 4.0 min on 4 vCPUs (Intel Xeon).", "r²SCAN+rVV10 single point with independent-particle optics (13 atoms, 30 k-points, 1 k-point for the optics, 60 empty bands): 1.7 min on 4 vCPUs (Intel Xeon).", "Together these used 40 vCPU-minutes."]}}